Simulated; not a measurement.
{"formula": "Nb5Se2S2", "space_group": "C2/m", "property": "plasma frequency and Fermi velocity", "method": {"name": "r²SCAN", "program": "The DFT code and BoltzTraP2 26.3.1", "known_error": "In our tests on 28 metals, its plasma frequencies missed the measured ones by 13% in the median and were mostly too high, most of all in the magnets Fe and FeSn, at 1.7 and 2.6 times the measured."}, "notes": ["BoltzTraP2 interpolated the bands from 2599 irreducible k-points. The sums over the Fermi surface are at 300 K, without spin–orbit coupling. The plasma frequency is Drude's, unscreened. All electrons are taken to have one mean free path λ, which isn't calculated. Correlations that make electrons heavier are left out."], "structure": {"cell": {"a": 13.728, "b": 3.395, "c": 9.516, "beta": 132.95}, "sites": [["Nb", "2a", 0, 0, 0], ["Nb", "4i", 0.3056, 0, 0.6796], ["Nb", "4i", 0.3716, 0, 0.0733], ["Se", "4i", 0.0561, 0, 0.3492], ["S", "4i", 0.2634, 0, 0.2014]], "relaxed_in": "r²SCAN", "starting_structure": "a calculated one from the Materials Project"}, "values": {"plasma_frequency_eV": 3.16, "rms_fermi_velocity_1e5_m_per_s": 3.65, "resistivity_times_mean_free_path_1e-16_ohm_m2": 20.5, "lowest_plasma_frequency_eV": 2.72, "highest_plasma_frequency_eV": 3.82, "resistivity_times_mean_free_path_along_best_axis_1e-16_ohm_m2": 14.7, "resistivity_times_mean_free_path_along_worst_axis_1e-16_ohm_m2": 27.0}, "ground_state": {"method": "r²SCAN", "program": "dft", "energy_above_hull_meV_per_atom": 17, "magnetic_order": "none"}, "notes_on_the_results": {"notes": ["The plasma frequency is 3.82 eV along b, 2.81 at 9° from c and 2.72 at 9° from the normal to the bc plane, with a root mean square of 3.16. On their own k-mesh, these sums have 0.52 states per eV and atom at the Fermi level.", "The resistivity times λ is 14.7 × 10⁻¹⁶ Ω m² along b, 24.3 at 15° from c and 27.0 at 15° from the normal to the bc plane, with a harmonic mean of 20.5."]}, "run_times": {"this_property": ["r²SCAN single point with band energies, 8 runs (9 atoms, 300 k-points): from 11 s (bands at 357 k-points) to 25 s (bands at 952 k-points) on 16 vCPUs (AMD EPYC), summing to 2.4 min.", "BoltzTraP2, band interpolation and Boltzmann transport, 4 runs (9 atoms, 5 bands): from 3 s (148 irreducible k-points) to 25 s (2,599 irreducible k-points) on 4 vCPUs (AMD EPYC), summing to 37 s.", "Together these used 40 vCPU-minutes."]}}